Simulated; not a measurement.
{"formula": "Zn2SnO4", "space_group": "Imma", "property": "spin–orbit splittings at the band edges", "method": {"name": "r²SCAN with spin–orbit coupling", "program": "dft", "known_error": "In our tests on 11 semiconductors with no atom heavier than tellurium, r²SCAN's split-off energies were typically 5% under the measured ones (in Carrier and Wei, arXiv:cond-mat/0403409), while its gaps are usually too narrow, and its spin splittings have had only one test against measurement (Sakano et al., arXiv:1205.3005)."}, "notes": ["The bands, and so the gap, were made self-consistent with spin–orbit coupling, with no atom moved.", "The crystal has an inversion, which with time reversal keeps every level twofold, so no band's spins are split.", "The remaining notes are on the crystal's structure and ground state.", "The gap of an oxide of Zn, Cd, In or tetravalent Sn in r²SCAN is often half the real one."], "caution": "The crystal's structure or ground state is in some doubt; see the notes after the results.", "structure": {"cell": {"a": 5.996, "b": 6.236, "c": 8.672}, "sites": [["Zn", "4c", 0.25, 0.25, 0.25], ["Zn", "4e", 0, 0.25, 0.641], ["Sn", "4a", 0, 0, 0], ["O", "8h", 0, 0.0168, 0.2348], ["O", "8i", 0.2332, 0.25, 0.0008]], "relaxed_in": "r²SCAN", "starting_structure": "a calculated one from the Materials Project"}, "values": {"r²SCAN_gap_without_the_coupling_eV": 1.58, "r²SCAN_gap_with_the_coupling_eV": 1.59, "valence_top_at": "Γ", "conduction_bottom_at": "Γ", "valence_spin_splitting_meV": 0, "valence_spin_splitting_coefficient_α_eV_Å": 0, "conduction_spin_splitting_meV": 0, "conduction_spin_splitting_coefficient_α_eV_Å": 0}, "ground_state": {"method": "r²SCAN", "program": "dft", "energy_above_hull_meV_per_atom": 19, "magnetic_order": "none"}, "notes_on_the_results": {"notes": ["Without the coupling, neither edge is a threefold level that lies clear of the other bands, so no split-off energy is given.", "The remaining notes are on the crystal's structure and ground state.", "Learned potentials relaxed some other structures of this formula and put them higher, and DFT didn't calculate them, so one may still be lower."]}, "run_times": {"this_property": ["r²SCAN+SOC single point with band energies (14 atoms, 4×4×4 k-mesh, with a search for the band edges over many further k-points): 8 s on 16 vCPUs (AMD EPYC)."]}}